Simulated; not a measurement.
{"title": "Selective deposition: binding and first reactions of RuO₄ [ruthenium tetroxide] on 4H-SiC(0001), with one OH on each top Si atom", "notation": "A star marks what is bound to the surface.", "series": [{"series": "Selective deposition: RuO₄ [ruthenium tetroxide] on each surface", "what_changes": "the surface"}, {"series": "Selective deposition: each precursor on 4H-SiC(0001), with one OH on each top Si atom", "what_changes": "the precursor"}], "method": {"slab": "The slab was cut from the bulk crystal, with 4 bilayers and an H-capped back. The lowest bilayer and its H are held. The best arrangements from annealing with the learned potential PET-MAD-S were at most 0.01 eV lower in DFT. For this record DFT relaxed all but the 36 held atoms of the slab's 132 (Si₄₈C₄₈H₂₄O₁₂), in a periodic cell of 10.65 by 10.65 Å at 120° (0.98 nm²) that is 27.5 Å high.", "dft": "Plane-wave PAW DFT, with a cutoff of 540 eV (around which the plane waves fade out), the Γ point alone, Gaussian smearing of 0.01 eV and a dipole correction. Each gas is one molecule in a box, at the same cutoff. Structures were converged on r²SCAN+rVV10's own forces, to 0.03 eV/Å unless a doubt says otherwise, by our optimiser, in which a learned potential only chooses the next point. Each energy is then a single point with a search for lower electronic states, magnetic ones included. The values in HSE06-D3(BJ), optB88-vdW and rev-vdW-DF2 are such single points on r²SCAN+rVV10's structures, and not those methods' own minima or saddles. ωB97M-V was run only where r²SCAN+rVV10 gives the slab a gap of over 1.2 eV in all the states concerned.", "search_for_poses": "Poses of the whole molecule were proposed by the learned potential PET-MAD-S 1.6.0 and another learned potential, from 208 starts and by brief heating. DFT relaxed 6 of the lowest. The bound state is the lowest that stayed whole, of those and of the reactions' own starts, and a lower one may exist.", "search_for_reactions": "The sorts of reaction were chosen by rule, from the molecule's groups and the face's sites. Each was searched with the potential PET-MAD (PET-MAD-S 1.6, learned from r²SCAN without spin), with D3(BJ) added, from many docked starts at a few sites of each kind and from the lowest poses, by climbing from half-made bonds and by driving them. A second search with a learned potential proposed further paths. DFT followed the likeliest paths of the likeliest sorts, going by their tops and by how firmly their products are held. A product is its own path's, and a lower one may lie at another site. A saddle has a negative curvature in DFT, and was followed down on both sides. No barrier was searched for between the gas, the bound state and a path's own start. A lower path, or another reaction altogether, may exist.", "warnings": "The optimiser's points go through the program's interface for dynamics, which can warn of a trajectory's energy whenever the search jumps to an unrelated structure. A real change of electronic state at a given structure shows against its single point, and is then listed as a doubt.", "states": "All of these are r²SCAN+rVV10's, unless a key names another method. An atom's number is its place in the cell, and a bonded neighbour is any atom within about 1.3 times the sum of the covalent radii, which at a saddle can be a mere contact. Energies count from the surface before the step, with any arriving gas far away. An imaginary wavenumber is from DFT's curvature along a direction that the optimiser's model gave, so its size is a lower limit. Atoms' moments are Hirshfeld's. A slab's gap and edges are those of the whole thin slab at its k-points, surface states and underside included, so they aren't the material's own. Where a molecule has no bound empty level, its LUMO is a state of its box. The dipole is the whole cell's, and is positive where its positive end is on top. Lists of vibrations hold the other atoms still, and so can give a smaller imaginary one. Positions are those of the molecule and the atoms that hold it, with the vacuum along +z."}, "known_errors": ["This method's transition states missed our check against measurements: r²SCAN+rVV10 put 18 of 19, mostly of small molecules on silicon and metals, lower against the gas than experiments do, and was off by 0.38 eV on average (76% of their mean size, or 3.7 decades in a rate at 250 °C), and rev-vdW-DF2 by 0.30 eV (59%). A second check judged r²SCAN+rVV10's mean errors by pass marks that we fixed beforehand. Its measurements are mostly of small molecules, and its desorptions mostly of weakly bound ones, near 200 K. The 55 free-energy barriers to desorption from metals were 22% off, mostly too high, which passes, but is no better than guessing one value for all (rev-vdW-DF2 was 30% off, mostly too low, and misses). Without Au and Ag r²SCAN+rVV10's error is 32%, which would miss. The 31 on bare oxides and graphite were 18% off, which passes (rev-vdW-DF2 was 29% off, and misses). The 20 prefactors of desorption were 1.5 decades off, mostly too high, which only just passes, but is no better than guessing one value for all. The 16 free-energy barriers to a first reaction on metals were 26% off, mostly too low, which misses (rev-vdW-DF2 was 26% off, mostly too low, and misses). The 14 free-energy barriers to a layer's decomposition on metals were 51% off, mostly too high, which misses, and is no better than guessing one value for all (rev-vdW-DF2 was 50% off, and misses). The worst was four times too high, in a perfect layer that left its fragments no free site, and 3 more layers gave no value. The 10 chances that a precursor reacts at a collision were 4.2 decades off, too high in 8, which misses, and is no better than guessing one value for all (rev-vdW-DF2 was 4.0 decades off, too high in 8, and misses). About half of those references are our estimates from the dose that saturates a face, whereas the calculation is for its best site. The 12 chances that H₂ or CH₄ reacts at a collision with a metal were 1.6 decades off, too high in 12, which passes (rev-vdW-DF2 was 1.0 decades off, too high in 10, and passes). The 43 full layers' densities were 27% off, which misses. On metals the outcome was right for 42 of 43 molecules that react on heating, and 18 of 27 that leave whole, which misses. Another 5 of its slowest cases hadn't ended. No rate was checked for a precursor of Mo, Ru or Hf, on a native oxide, or for any precursor on a layer.", "In r²SCAN+rVV10, 39 bound states moved by 0.02 eV on average (1% of the binding), and by 0.2 eV at most. The tops of 34 fastest reactions moved by 0.11 eV (11% of the barrier): four were lower by 0.1 to 0.5 eV, and three were higher, the worst by 0.8 and 1.2 eV. Once a slower reaction's top fell by 0.5 eV, which made it the fastest. Both searches share their potentials and their rules for sites, so they can miss the same path.", "Outside the rates, energies are electronic ones, extrapolated to no smearing, with no zero-point, thermal or entropy terms and no spin–orbit coupling. They hold for this slab and coverage, and the slab's size wasn't varied for this case.", "The face is one ideal slab, without steps, defects or impurities other than any that its description names, and it carries one such molecule in each cell.", "These are calculated steps on ideal slabs, and no forecast of whether or where a film grows, even where the methods agree. A rule that we built on such steps called 22 of 50 published cases of selective deposition rightly (44%), where always saying “no selectivity” gets 25."], "doubts": ["The full, ordered layer is an idealised ending. It ends on a hexagonally stacked bilayer, which is one of this polytype's two sorts of terrace.", "Some of these results are doubtful; see the notes after them."], "binding": {"value": {"quantity": "adsorption energy, which is negative where it binds. With its sign turned it's the barrier to desorption, if none lies in the way of adsorption", "eV": {"r²SCAN+rVV10": -0.39, "HSE06-D3(BJ)": -0.4, "optB88-vdW": -0.4, "rev-vdW-DF2": -0.27}, "agreement": "The slab's 4 methods with dispersion agree on the sign, and span 0.13 eV, or 33% of r²SCAN+rVV10's value."}, "relaxed_poses_above_the_lowest_in_r²SCAN+rVV10_eV": "0.00, 0.00, 0.00, 0.00, 0.02, 0.02. These are the relaxations' own energies, before any search for a lower magnetic state.", "held_by": "2 hydrogen bonds between its O and the face's H", "shortest_distances_Å": {"its O to the face's H": 2.11}, "states": {"the surface alone": {"bonded_neighbours_Å": {"O111": "H112 0.97, Si86 1.65", "H126": "O125 0.97"}, "bader_charges_e": {"O111": -1.46, "H126": 0.63}, "gap_eV": {"r²SCAN+rVV10": 2.78, "HSE06-D3(BJ)": 3.37}, "band_edges_from_the_vacuum_eV": {"r²SCAN+rVV10": {"highest_filled": -5.78, "lowest_empty": -3.0}, "HSE06-D3(BJ)": {"highest_filled": -6.28, "lowest_empty": -2.91}}, "dipole_e_Å": -0.86}, "the free molecule": {"bonded_neighbours_Å": {"Ru133": "O137 1.68, O134 1.68, O136 1.68, O135 1.68", "O136": "Ru133 1.68"}, "bader_charges_e": {"Ru133": 2.42, "O136": -0.61}, "homo_lumo_gap_eV": {"r²SCAN+rVV10": 3.5, "HSE06-D3(BJ)": 4.49}}, "the bound molecule": {"bonded_neighbours_Å": {"O111": "H112 0.98, Si86 1.66", "H126": "O125 0.97", "Ru133": "O134 1.68, O137 1.68, O135 1.68, O136 1.69", "O136": "Ru133 1.69"}, "bader_charges_e": {"O111": -1.47, "H126": 0.63, "Ru133": 2.43, "O136": -0.63, "sum over the atoms from the gas": -0.02}, "gap_eV": {"r²SCAN+rVV10": 0.06, "HSE06-D3(BJ)": 0.72}, "dipole_e_Å": -0.88}}, "vibrations": {"method": "r²SCAN+rVV10, harmonic, with imaginary wavenumbers written as negative", "moving_atoms": "HO4Ru", "zero_point_energy_less_the_reactants_eV": 0.01, "wavenumbers_per_cm": [3607, 986, 982, 981, 953, 859, 446, 368, 365, 356, 336, 334, 83, 79, 50, 31, 27, 19]}, "positions_Å": "Si86 -2.66 7.70 15.27; O111 -2.62 7.78 16.92; H112 -3.45 8.17 17.26; O125 0.17 9.17 16.91; H126 -0.62 8.95 17.41; Ru133 -2.21 7.48 19.98; O134 -2.10 7.43 21.66; O135 -3.82 7.75 19.56; O136 -1.24 8.74 19.42; O137 -1.68 6.01 19.37"}, "reactions": [{"sort": "addition of the face's O–H to its oxo ligand", "equation": "O–H* + RuO₄ → O–RuO₃(OH)*", "reacting_bonds": {"where_the_path's_search_began": "at an OH bonded to one Si, with the proton of a neighbour, an OH bonded to one Si", "bonds_to_form": ["H132–O134", "Ru133–O113"], "bonds_to_break": ["O131–H132"], "pairs_that_the_search_drew_together": ["H114–O131"], "bonds_free_to_break_or_stay": ["O113–H114"]}, "outcome": "One saddle was found on the path.", "doubts": ["Some of these results are doubtful; see the notes after them."], "clusters": "A value “on a cluster” is the slab's in HSE06-D3(BJ), plus the named method's less HSE06-D3(BJ)'s on CH8O6RuSi2, which is cut from each structure around the reacting atoms, with H on its 6 cut bonds. A gas is its own cluster. Those runs are the DFT code's, all-electron and scalar-relativistic, with the functionals in x2c-TZVPPall with added diffuse functions, and with no counterpoise correction. CCSD(T) is on restricted Hartree–Fock orbitals, with a frozen core and frozen natural orbitals, in x2c-TZVPPall, and MP2 adds the step to x2c-QZVPPall with diffuse functions, without extrapolating. Whatever the cluster leaves out, such as most of a molecule's binding by dispersion, stays the hybrid's. As a test of the cut, the change from r²SCAN+rVV10 to HSE06-D3(BJ) in the barrier differs by 0.11 eV between cluster and slab, or 93% of that value.", "values": [{"quantity": "barrier, from the bound molecule to the highest saddle", "eV": {"r²SCAN+rVV10": 1.43, "HSE06-D3(BJ)": 1.68, "optB88-vdW": 1.42, "rev-vdW-DF2": 1.42}, "agreement": "The slab's 4 methods with dispersion span 0.26 eV, or 18% of r²SCAN+rVV10's value."}, {"quantity": "energy of the highest saddle, from the reactants apart", "eV": {"r²SCAN+rVV10": 1.03, "HSE06-D3(BJ)": 1.28, "optB88-vdW": 1.02, "rev-vdW-DF2": 1.14, "ωB97M-V on a cluster": 1.38}, "agreement": "The slab's 4 methods with dispersion agree on the sign, and span 0.26 eV, or 25% of r²SCAN+rVV10's value."}, {"quantity": "reaction energy with all the products on the surface, from the reactants apart", "eV": {"r²SCAN+rVV10": 0.75, "HSE06-D3(BJ)": 1.06, "optB88-vdW": 0.71, "rev-vdW-DF2": 0.88}, "agreement": "The slab's 4 methods with dispersion agree on the sign, and span 0.35 eV, or 47% of r²SCAN+rVV10's value."}], "notes": ["CCSD(T) on a cluster gave no energy for the arriving gas, the path's start, the saddle and the path's end. Its T₁ diagnostic of 0.031 is too large for one reference to be trusted.", "ωB97M-V on a cluster gave no energy for the path's end. A closed shell or a doublet on the cluster can't stand for the slab's spin."], "states": [{"state": "the path's start", "is": "a minimum", "energy_eV": 0.92, "lengths_Å": {"H132–O134": 1.61, "Ru133–O113": 2.48, "O131–H132": 1.0, "H114–O131": 1.01, "O113–H114": 4.21}, "bonded_neighbours_Å": {"O113": "Si87 1.60", "H114": "O131 1.01", "O131": "H132 1.00, H114 1.01, Si96 1.75", "H132": "O131 1.00", "Ru133": "O136 1.68, O135 1.68, O137 1.69, O134 1.71", "O134": "Ru133 1.71"}, "bader_charges_e": {"O113": -1.54, "H114": 0.68, "O131": -1.42, "H132": 0.69, "Ru133": 2.46, "O134": -0.71, "sum over the atoms from the gas": -0.08}, "gap_eV": {"r²SCAN+rVV10": 0.23, "HSE06-D3(BJ)": 0.86}, "dipole_e_Å": -1.0}, {"state": "the saddle", "is": "a saddle", "energy_eV": 1.03, "lengths_Å": {"H132–O134": 1.19, "Ru133–O113": 2.22, "O131–H132": 1.2, "H114–O131": 0.99, "O113–H114": 4.07}, "angles_deg": {"O131–H132–O134": 168, "H114–O113–Ru133": 84}, "imaginary_wavenumber_per_cm": 689, "bonded_neighbours_Å": {"O113": "Si87 1.60, Ru133 2.22", "H114": "O131 0.99", "O131": "H114 0.99, H132 1.20, Si96 1.70", "H132": "O134 1.19, O131 1.20", "Ru133": "O135 1.69, O136 1.69, O137 1.70, O134 1.77, O113 2.22", "O134": "H132 1.19, Ru133 1.77"}, "bader_charges_e": {"O113": -1.53, "H114": 0.66, "O131": -1.42, "H132": 0.67, "Ru133": 2.46, "O134": -0.85, "sum over the atoms from the gas": -0.21}, "gap_eV": {"r²SCAN+rVV10": 0.04, "HSE06-D3(BJ)": 0.15}, "dipole_e_Å": -1.17}, {"state": "the path's end", "is": "a minimum", "energy_eV": 0.75, "lengths_Å": {"H132–O134": 0.98, "Ru133–O113": 2.06, "O131–H132": 1.85, "H114–O131": 0.97, "O113–H114": 4.04}, "bonded_neighbours_Å": {"O113": "Si87 1.61, Ru133 2.06", "H114": "O131 0.97", "O131": "H114 0.97, Si96 1.65", "H132": "O134 0.98", "Ru133": "O135 1.69, O137 1.70, O136 1.70, O134 1.86, O113 2.06", "O134": "H132 0.98, Ru133 1.86"}, "bader_charges_e": {"O113": -1.42, "H114": 0.64, "O131": -1.46, "H132": 0.64, "Ru133": 2.43, "O134": -0.95, "sum over the atoms from the gas": -0.35}, "moments_muB": {"cell": 0.0, "O135": -0.19, "Ru133": -0.14}, "gap_eV": {"r²SCAN+rVV10": 0.05, "HSE06-D3(BJ)": 0.14}, "dipole_e_Å": -1.31}], "vibrations_at_its_top": {"method": "r²SCAN+rVV10, harmonic, with imaginary wavenumbers written as negative", "moving_atoms": "H4O6Ru", "zero_point_energy_less_the_reactants_eV": -0.13, "wavenumbers_per_cm": [3563, 3531, 3352, 1520, 1121, 1054, 962, 949, 938, 909, 890, 860, 816, 788, 577, 492, 434, 400, 395, 389, 357, 348, 335, 242, 230, 216, 166, 125, 106, 73, 68, 55, -649]}, "positions_Å": {"the saddle": "Si87 -5.32 9.25 15.37; Si96 -7.98 10.77 15.20; O113 -5.25 9.48 16.96; H114 -8.88 11.29 17.22; O131 -8.06 10.85 16.90; H132 -7.50 10.23 17.77; Ru133 -5.42 9.34 19.16; O134 -7.09 9.75 18.78; O135 -5.64 9.29 20.84; O136 -4.85 7.78 18.86; O137 -4.25 10.57 19.02", "the path's end": "Si87 -5.32 9.22 15.37; Si96 -7.99 10.78 15.25; O113 -5.22 9.26 16.99; H114 -8.77 11.17 17.29; O131 -7.94 10.85 16.89; H132 -7.19 9.53 17.95; Ru133 -5.10 9.23 19.04; O134 -6.95 9.40 18.89; O135 -5.38 9.17 20.71; O136 -4.26 7.76 18.86; O137 -4.16 10.64 18.94"}, "notes_on_the_results": {"doubts": ["The path's start lies 0.92 eV above the reactants apart. No path up to it was converged, so a higher saddle may lie there.", "A lower electronic state turned up at the path's end, and was relaxed there. The path itself was followed in a higher one."]}}], "rates": {"about": "Rates are by transition-state theory, from each named method's energies on r²SCAN+rVV10's structures, with a value for each temperature. The spread is the range of the methods' logarithms. rev-vdW-DF2 and optB88-vdW are close kin, so their agreement shows little. Gases are ideal, with their translation, rigid rotation, symmetry number and spin. Calculated vibrations are r²SCAN+rVV10's harmonic ones, of the whole molecule and of the surface's light atoms that it engages. A small imaginary one counts as real, and any under 50 cm⁻¹ is raised to that. Every site is taken to cover 0.2 nm², to match the calculated one, to ignore its neighbours and to trap each molecule that strikes it while it's empty. Desorption follows from that by detailed balance. “At once” marks a constant over kT/h, about 10¹³ s⁻¹, where this theory fails and no spread is given. A reaction's rate is how fast an unreacted site is converted for good, if that were its only reaction. A product can fall back until its by-product leaves, or until a further step uses it up, which is assumed to take a second. Only the time that a site spends unreacted is counted, so a rate can exceed that step's. The rate includes the wait for a molecule, so it can't exceed the collisions, and methods that all reach that limit may still differ on the barrier. Tunnelling, other conformers and a weakly bound molecule's free gliding are left out, so the spread isn't the whole error. These are single steps on an ideal face, and not rates of growth.", "celsius": [150, 250, 350, 450], "gas_pressure_Pa": 10, "log10_collisions_with_a_site_per_second": [4.3, 4.3, 4.2, 4.2], "the_whole_molecule": {"vibrations": "calculated", "entropy_of_adsorption_J_per_mol_K_at_250_C_and_1_bar": -137, "desorption": {"log10_prefactor_per_second_at_250_C": 15.2, "arrhenius_activation_energy_eV_at_250_C": {"r²SCAN+rVV10": 0.28, "optB88-vdW": 0.29, "HSE06-D3(BJ)": 0.29}, "log10_rate_constant_per_second": {"r²SCAN+rVV10": [11.8, 12.4, 12.9, 13.1], "rev-vdW-DF2": ["at once", "at once", "at once", "at once"], "optB88-vdW": [11.7, 12.4, 12.8, 13.1], "HSE06-D3(BJ)": [11.6, 12.3, 12.8, 13.1]}}, "log10_share_of_sites_taken_if_it_did_not_react": {"r²SCAN+rVV10": [-7.5, -8.2, -8.7, -9.0], "rev-vdW-DF2": [-8.9, -9.3, -9.6, -9.8], "optB88-vdW": [-7.4, -8.1, -8.6, -8.9], "HSE06-D3(BJ)": [-7.3, -8.1, -8.6, -8.9], "spread": [1.6, 1.2, 1.0, 0.9]}}, "reactions": [{"equation": "O–H* + RuO₄ → O–RuO₃(OH)*", "note": "By r²SCAN+rVV10 at 150 °C its product mostly falls back, so its rate rests on the assumed further step, and would be higher if that is quicker.", "vibrations": "calculated", "over_its_transition_state_from_the_bound_molecule": {"log10_prefactor_per_second_at_250_C": 11.6, "arrhenius_activation_energy_eV_at_250_C": {"r²SCAN+rVV10": 1.28, "rev-vdW-DF2": 1.27, "optB88-vdW": 1.27, "HSE06-D3(BJ)": 1.53}, "log10_rate_constant_per_second": {"r²SCAN+rVV10": [-3.6, -0.7, 1.3, 2.7], "rev-vdW-DF2": [-3.5, -0.6, 1.4, 2.8], "optB88-vdW": [-3.5, -0.6, 1.3, 2.8], "HSE06-D3(BJ)": [-6.6, -3.1, -0.8, 1.0], "spread": [3.1, 2.5, 2.2, 1.8]}}, "log10_reverse_rate_constant_per_second": {"r²SCAN+rVV10": [10.9, 11.3, 11.6, 11.8], "rev-vdW-DF2": [11.2, 11.5, 11.8, 12.0], "optB88-vdW": [10.7, 11.1, 11.4, 11.7], "HSE06-D3(BJ)": [11.8, 12.0, 12.2, 12.3], "spread": [1.1, 0.9, 0.8, 0.6]}, "log10_rate_of_first_reaching_its_product_per_site_per_second": {"r²SCAN+rVV10": [-11.1, -8.9, -7.4, -6.2], "rev-vdW-DF2": [-12.3, -9.9, -8.2, -7.0], "optB88-vdW": [-10.9, -8.8, -7.3, -6.1], "HSE06-D3(BJ)": [-14.0, -11.2, -9.3, -7.9], "spread": [3.1, 2.4, 2.0, 1.8]}, "log10_rate_per_site_per_second": {"r²SCAN+rVV10": [-22.0, -20.2, -19.0, -18.1], "rev-vdW-DF2": [-23.5, -21.5, -20.0, -19.0], "optB88-vdW": [-21.6, -19.9, -18.7, -17.8], "HSE06-D3(BJ)": [-25.7, -23.2, -21.5, -20.2], "spread": [4.1, 3.3, 2.8, 2.4]}}]}, "notes_on_the_results": {"doubts": ["In r²SCAN+rVV10 the bound molecule closes the slab's gap, so part of an electron has probably moved between them, and the binding may depend more than usual on the cell and the functional."]}, "run_times": ["placing of the adsorbate's starts, by geometry alone: 2 s on 4 vCPUs (AMD EPYC).", "relaxations with a learned potential, and not DFT, 2 runs (137 atoms): 3 to 18 s each on one shared H100.", "anneals by molecular dynamics, and relaxations with a learned potential, and not DFT, 2 runs (137 atoms): 50 to 51 s each on one shared H100.", "search for poses with the learned potential PET-MAD-S 1.6.0 and D3 (137 atoms): 819 s on 16 vCPUs (Intel Xeon).", "r²SCAN+rVV10 relaxation, with the learned potential PET-MAD choosing the steps, 10 runs (132 to 137 atoms): 36 to 252 s each on 16 vCPUs (AMD EPYC, Intel Xeon).", "r²SCAN+rVV10 single point, with a search for lower electronic states, 8 runs (132 to 137 atoms): 45 to 555 s each on 16 vCPUs (AMD EPYC, Intel Xeon).", "r²SCAN+rVV10 relaxation of a molecule in the DFT code, with the learned potential PET-MAD choosing the steps (5 atoms): 27 s on 8 vCPUs (AMD EPYC).", "r²SCAN+rVV10 single point of a molecule in the DFT code, with a search for lower electronic states (5 atoms): 35 s on 8 vCPUs (AMD EPYC).", "search for the step's paths with the learned potential PET-MAD and D3(BJ) (137 atoms): 1,523 s on 16 vCPUs (Intel Xeon).", "first guesses at the step's saddles with the learned potential PET-MAD and D3(BJ) (137 atoms): 264 s on 16 vCPUs (Intel Xeon).", "searches for saddles and their ends with a learned potential, and not DFT, 3 runs (137 atoms): 21 to 82 s each on one shared H100.", "turning groups about their bonds, with no energies: 2 s on 4 vCPUs (AMD EPYC).", "checks of the proposed structures with the learned potential PET-MAD and D3(BJ) (137 atoms): 275 s on 8 vCPUs (AMD EPYC).", "r²SCAN+rVV10 search for saddles and their ends in the DFT code, with the learned potential PET-MAD choosing the steps (137 atoms): 1,195 s on 32 vCPUs (AMD EPYC).", "rev-vdW-DF2 single point of a molecule in the DFT code, with a search for lower electronic states (5 atoms): 14 s on 8 vCPUs (AMD EPYC).", "optB88-vdW single point of a molecule in the DFT code, with a search for lower electronic states (5 atoms): 13 s on 8 vCPUs (AMD EPYC).", "HSE06-D3(BJ) single point of a molecule in the DFT code, with a search for lower electronic states (5 atoms): 16 s on 8 vCPUs (AMD EPYC).", "rev-vdW-DF2 single point, with a search for lower electronic states, 2 runs (132 to 137 atoms): 86 to 174 s each on 16 vCPUs (Intel Xeon).", "optB88-vdW single point, with a search for lower electronic states, 2 runs (132 to 137 atoms): 49 to 68 s each on 16 vCPUs (AMD EPYC).", "HSE06-D3(BJ) single point, with a search for lower electronic states, 2 runs (132 to 137 atoms): 264 to 313 s each on 16 vCPUs (Intel Xeon).", "rev-vdW-DF2 single points on 3 structures in the DFT code, with a search for lower electronic states (137 atoms): 206 s on 16 vCPUs (AMD EPYC).", "optB88-vdW single points on 3 structures in the DFT code, with a search for lower electronic states (137 atoms): 289 s on 16 vCPUs (AMD EPYC).", "HSE06-D3(BJ) single points on 3 structures in the DFT code, with a search for lower electronic states (137 atoms): 1,035 s on 16 vCPUs (AMD EPYC).", "r²SCAN+rVV10 force constants by finite differences in the DFT code, 5 runs (132 to 137 atoms): 196 to 2,241 s each on 16 vCPUs (AMD EPYC, Intel Xeon).", "r²SCAN+rVV10 force constants by finite differences in the DFT code (5 atoms): 96 s on 8 vCPUs (AMD EPYC).", "single points of a molecule or a capped cluster in HSE06-D3(BJ), ωB97M-V, r²SCAN+rVV10, in a triple-zeta basis, in the DFT code, 4 runs (5 to 18 atoms): 26 to 92 s each on 8 vCPUs (Intel Xeon).", "CCSD(T) of a molecule or a capped cluster in a triple-zeta basis, with MP2 in a quadruple-zeta one, in the DFT code, 2 runs (5 to 13 atoms): 179 to 342 s each on 8 vCPUs (Intel Xeon).", "CCSD(T) of a molecule or a capped cluster in a triple-zeta basis, with MP2 in a quadruple-zeta one, in the DFT code, 2 runs (18 atoms): 218 to 472 s each on 32 vCPUs (AMD EPYC)."]}